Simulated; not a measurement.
{"formula": "BiMg2FeO6", "space_group": "R3", "property": "orbital make-up of the electronic states", "method": {"name": "r²SCAN+U (U = 2.5 eV on Fe), with Löwdin's projections of the states", "program": "our DFT code", "known_error": "In our tests on eleven compounds of Cr to Ni, VASP's U, which acts on other orbitals than our DFT code's, gave the d states 1 to 9 points more of the valence edge, in one made the lowest empty state another band's, and moved the d states' centre up by up to 0.4 eV and the anion's p down by up to 0.6 in the five where those were compared, while another choice of orbitals often changes a share by 10 to 60% of itself."}, "notes": ["Our DFT code projects the states on free atoms' orbitals, made orthogonal by Löwdin's method, and our own script averages over energy, so counts and shares are approximate.", "A shell's centre is the mean energy of the middle 80% of its filled states, over all its element's atoms, and its marks are the means around their 10% and 90% points. Its count includes its share of the bonds, so a formally empty shell has one too.", "What a shell has below the lowest energy that is counted, as in the 2s bands of N, O and F, is left out, so its count can be short.", "Energies are from the valence-band top, and states are counted down to −12 eV, or −17 for Bi 6s. A shell may have gaps between its marks, so its centre is a mean and needn't be a level. Weight in a distant band can pull a mark far out, and the centre too.", "The U lowers the filled states of the shell that it acts on and raises the empty ones, so these figures depend on its size.", "The shares of the highest filled and the lowest empty state are means over any states that are degenerate with them. Those within 0.3 eV can differ, since a flatter band nearby can outweigh that state.", "The rest of the states lies in shells that aren't named, such as most elements' outer s, or in no orbital, as between the atoms. Most metals' empty p shells aren't projected on, so their neighbours' counts and shares take in part of that weight.", "These states are calculated without spin–orbit coupling, which would split Bi 6p.", "The remaining notes are on the crystal's structure and ground state.", "In our tests on oxides, the gap in r²SCAN with a U missed measured ones by 0.5 eV on average, and was about as often too wide as too narrow.", "r²SCAN+U can choose the wrong magnetic order, or give one to a crystal that really has none."], "structure": {"cell": {"a": 5.235, "c": 14.054}, "sites": [["Bi", "3a", 0, 0, 0], ["Mg", "3a", 0, 0, 0.2082], ["Mg", "3a", 0, 0, 0.7088], ["Fe", "3a", 0, 0, 0.4973], ["O", "9b", 0.0091, 0.6986, 0.1042], ["O", "9b", 0.0391, 0.3707, 0.2687]], "relaxed_in": "r²SCAN+U (U = 2.5 eV on Fe)", "starting_structure": "a calculated one from the Alexandria database"}, "values": {"filled_shells": {"Bi 6s": {"electrons_per_atom": 1.0, "centre_eV": -9.06, "lower_mark_eV": -9.2, "upper_mark_eV": -6.7}, "Bi 6p": {"electrons_per_atom": 1.1, "centre_eV": -4.17, "lower_mark_eV": -5.6, "upper_mark_eV": -2.3}, "Fe 3d": {"electrons_per_atom": 5.6, "centre_eV": -5.52, "lower_mark_eV": -6.5, "upper_mark_eV": -1.7}, "O 2p": {"electrons_per_atom": 5.2, "centre_eV": -2.24, "lower_mark_eV": -4.9, "upper_mark_eV": -0.7}}, "shares_within_0.3_eV_of_the_valence_band_top_percent": {"O 2p": 84, "Fe 3d": 13, "the rest": 3}, "shares_within_0.3_eV_of_the_conduction_band_bottom_percent": {"O 2p": 49, "Bi 6s": 22, "Fe 3d": 7, "Bi 6p": 1, "the rest": 21}, "shares_of_the_highest_filled_state_percent": {"O 2p": 83, "Fe 3d": 14, "the rest": 3}, "shares_of_the_lowest_empty_state_percent": {"O 2p": 47, "Bi 6s": 22, "Fe 3d": 1, "Bi 6p": 1, "the rest": 30}}, "ground_state": {"method": "r²SCAN+U", "program": "our DFT code", "energy_above_hull_meV_per_atom": 21, "magnetic_order": "antiferromagnetic"}, "run_times": {"this_property": ["Our DFT code, r²SCAN+U single point with density of states (20 atoms, 100 k-points, 880-point k-mesh for the density of states, spin-polarised): 4.5 min on 16 vCPUs (AMD EPYC)."]}}